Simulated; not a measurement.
{"formula": "Rb2CuCl3", "space_group": "Pnma", "property": "phonon spectrum", "method": {"name": "harmonic phonons by finite displacements in r²SCAN+rVV10", "program": "The DFT code for the forces and phonopy 4.13 for the interpolation, with our own scripts for the force constants and sums", "known_error": "In our tests of r²SCAN on insulators without moments, the highest optical frequency at Γ, without any longitudinal shift, was typically 1.3% from the measured one (91 crystals) and the entropy at 298 K 1.2% (62), with nine in ten within about 6 and 4%, but one soft polar mode was 30% too low."}, "notes": ["The force constants are from frozen waves at 8 distinct wavevectors, on a superlattice that is at least 8 Å across.", "The LO–TO splitting is from Born charges and ε∞ found by perturbation theory with r²SCAN.", "The optical frequencies at Γ are without the shift of the longitudinal modes.", "On a superlattice under 10 Å across the displacements may be off by 5% or more, since it has few of the long waves on which they rest.", "The sums over the modes are given whether or not the crystal survives to each temperature, and leave out anharmonicity and thermal expansion.", "An instability between the calculated wavevectors could be missed, as could a weak one to a uniform strain.", "The Debye temperature is that of a Debye spectrum with the same mean frequency, and can lie far from the usual one, which rests on the sound waves.", "The dispersion's lines are in the reciprocal axes of the conventional cell, and run from Γ up to the wave that doubles the primitive cell. A point with * is interpolated, which is least sure for the lowest branches, and can make a real mode imaginary. At ζ = 0 the longitudinal modes have their shift for that direction. On a superlattice under 10 Å across, a low mode with * can be off by half or more, as one was in our test of HfVGe.", "Wavevectors q are in the reciprocal axes of the conventional cell.", "The remaining notes are on the crystal's structure and ground state.", "r²SCAN binds monovalent Cu in halides too weakly against divalent Cu and the metal, by 0.3 to 0.5 eV for each Cu atom in our tests against measurement. So it makes the real CuCl, CuBr and CuI unstable, and halides with less Cu too stable.", "r²SCAN+rVV10 puts Cu's and Ag's filled d levels too high, so such a compound's gap is typically 1 to 2 eV too narrow, and can close."], "values": {"has_imaginary_modes": false, "highest_frequency_cm-1": 236, "optical_frequencies_at_gamma_cm-1": [33, 34, 40, 46, 47, 49, 49, 49, 50, 52, 53, 57, 62, 63, 66, 67, 67, 69, 71, 73, 74, 76, 76, 82, 82, 83, 87, 89, 89, 94, 101, 102, 102, 112, 113, 114, 118, 121, 122, 123, 124, 125, 129, 133, 134, 138, 138, 148, 149, 153, 155, 158, 161, 164, 168, 168, 170, 179, 179, 180, 180, 215, 215, 219, 219, 231, 232, 233, 234], "highest_longitudinal_frequency_at_gamma_cm-1": 236, "frequencies_at_zone_boundary_cm-1": {"q = (1/2, 0, 0)": [22, 22, 26, 26, 39, 39, 41, 41, 50, 50, 50, 50, 52, 52, 55, 55, 61, 61, 69, 69, 71, 71, 72, 72, 79, 79, 80, 80, 85, 85, 93, 93, 95, 95, 101, 101, 112, 112, 116, 116, 122, 122, 123, 123, 127, 127, 135, 135, 136, 136, 153, 153, 158, 158, 162, 162, 166, 166, 173, 173, 179, 179, 180, 180, 217, 217, 224, 224, 232, 232, 233, 233], "q = (0, 0, 1/2)": [22, 22, 26, 26, 40, 40, 43, 43, 49, 49, 49, 49, 52, 52, 56, 56, 64, 64, 66, 66, 69, 69, 70, 70, 74, 74, 84, 84, 88, 88, 91, 91, 98, 98, 103, 103, 113, 113, 115, 115, 122, 122, 123, 123, 128, 128, 134, 134, 141, 141, 148, 148, 156, 156, 165, 165, 167, 167, 176, 176, 180, 180, 180, 180, 216, 216, 219, 219, 231, 231, 234, 234], "q = (1/2, 0, 1/2)": [30, 30, 31, 31, 33, 33, 34, 34, 51, 51, 51, 51, 56, 56, 58, 58, 64, 64, 69, 69, 70, 70, 70, 70, 74, 74, 76, 76, 84, 84, 90, 90, 99, 99, 104, 104, 114, 114, 115, 115, 122, 122, 122, 122, 129, 129, 133, 133, 142, 142, 147, 147, 157, 157, 162, 162, 170, 170, 173, 173, 180, 180, 180, 180, 217, 217, 222, 222, 232, 232, 233, 233], "q = (0, 1/2, 1/2)": [49, 49, 52, 52, 54, 54, 57, 57, 62, 62, 63, 63, 63, 63, 67, 67, 67, 67, 74, 74, 78, 78, 79, 79, 83, 83, 84, 84, 87, 87, 89, 89, 96, 96, 105, 105, 123, 123, 129, 129, 129, 129, 134, 134, 137, 137, 138, 138, 141, 141, 144, 144, 152, 152, 153, 153, 178, 178, 180, 180, 186, 186, 191, 191, 210, 210, 210, 210, 234, 234, 236, 236], "q = (0, 1/2, 0)": [49, 49, 50, 50, 55, 55, 58, 58, 60, 60, 61, 61, 64, 64, 66, 66, 70, 70, 75, 75, 78, 78, 81, 81, 81, 81, 83, 83, 89, 89, 90, 90, 99, 99, 100, 100, 123, 123, 127, 127, 131, 131, 134, 134, 136, 136, 136, 136, 141, 141, 146, 146, 151, 151, 153, 153, 178, 178, 180, 180, 186, 186, 191, 191, 210, 210, 210, 210, 234, 234, 235, 235], "q = (1/2, 1/2, 0)": [49, 49, 49, 49, 55, 55, 55, 55, 63, 63, 63, 63, 67, 67, 67, 67, 72, 72, 72, 72, 76, 76, 76, 76, 83, 83, 83, 83, 90, 90, 90, 90, 100, 100, 100, 100, 125, 125, 125, 125, 133, 133, 133, 133, 136, 136, 136, 136, 143, 143, 143, 143, 153, 153, 153, 153, 179, 179, 179, 179, 188, 188, 188, 188, 210, 210, 210, 210, 235, 235, 235, 235], "q = (1/2, 1/2, 1/2)": [51, 51, 51, 51, 56, 56, 56, 56, 59, 59, 59, 59, 69, 69, 69, 69, 73, 73, 73, 73, 77, 77, 77, 77, 84, 84, 84, 84, 85, 85, 85, 85, 101, 101, 101, 101, 126, 126, 126, 126, 132, 132, 132, 132, 136, 136, 136, 136, 143, 143, 143, 143, 153, 153, 153, 153, 179, 179, 179, 179, 188, 188, 188, 188, 210, 210, 210, 210, 235, 235, 235, 235]}, "dispersion_cm-1": {"(ζ, 0, 0)": {"ζ = 0": [0, 0, 0, 33, 34, 40, 46, 47, 49, 49, 49, 50, 52, 53, 57, 62, 63, 65, 67, 67, 69, 71, 73, 74, 76, 76, 82, 82, 85, 87, 89, 90, 94, 101, 102, 102, 112, 113, 114, 118, 121, 122, 123, 124, 125, 129, 133, 135, 138, 138, 149, 153, 155, 158, 161, 163, 168, 169, 170, 178, 179, 179, 180, 181, 215, 219, 219, 230, 231, 232, 233, 234], "ζ = 1/4*": [11, 14, 23, 30, 35, 36, 44, 45, 49, 49, 50, 50, 52, 52, 57, 60, 61, 65, 67, 68, 71, 71, 72, 74, 75, 76, 82, 83, 83, 87, 91, 91, 94, 99, 102, 102, 112, 113, 115, 117, 121, 122, 123, 123, 126, 128, 133, 134, 137, 137, 150, 154, 154, 159, 161, 162, 165, 168, 171, 176, 179, 179, 180, 180, 215, 218, 221, 228, 232, 232, 233, 234], "ζ = 1/2": [22, 22, 26, 26, 39, 39, 41, 41, 50, 50, 50, 50, 52, 52, 55, 55, 61, 61, 69, 69, 71, 71, 72, 72, 79, 79, 80, 80, 85, 85, 93, 93, 95, 95, 101, 101, 112, 112, 116, 116, 122, 122, 123, 123, 127, 127, 135, 135, 136, 136, 153, 153, 158, 158, 162, 162, 166, 166, 173, 173, 179, 179, 180, 180, 217, 217, 224, 224, 232, 232, 233, 233]}, "(0, ζ, 0)": {"ζ = 0": [0, 0, 0, 33, 34, 40, 46, 47, 49, 49, 49, 50, 52, 53, 57, 62, 63, 65, 67, 67, 69, 71, 73, 74, 76, 76, 82, 82, 83, 87, 89, 89, 94, 101, 102, 102, 112, 113, 114, 118, 121, 122, 124, 125, 129, 133, 134, 138, 138, 148, 149, 153, 155, 155, 158, 161, 164, 168, 169, 170, 179, 180, 181, 199, 215, 215, 219, 219, 231, 232, 233, 234], "ζ = 1/4*": [33, 39, 40, 42, 45, 50, 50, 54, 57, 60, 60, 62, 64, 64, 65, 68, 68, 68, 71, 71, 72, 73, 76, 77, 80, 81, 82, 84, 88, 89, 89, 90, 94, 95, 95, 97, 118, 119, 125, 125, 128, 128, 129, 132, 133, 134, 135, 139, 142, 145, 146, 149, 149, 150, 154, 155, 163, 164, 169, 172, 189, 190, 192, 199, 212, 212, 214, 215, 231, 231, 232, 233], "ζ = 1/2": [49, 49, 50, 50, 55, 55, 58, 58, 60, 60, 61, 61, 64, 64, 66, 66, 70, 70, 75, 75, 78, 78, 81, 81, 81, 81, 83, 83, 89, 89, 90, 90, 99, 99, 100, 100, 123, 123, 127, 127, 131, 131, 134, 134, 136, 136, 136, 136, 141, 141, 146, 146, 151, 151, 153, 153, 178, 178, 180, 180, 186, 186, 191, 191, 210, 210, 210, 210, 234, 234, 235, 235]}, "(0, 0, ζ)": {"ζ = 0": [0, 0, 0, 33, 34, 40, 47, 47, 49, 49, 49, 50, 52, 53, 57, 62, 63, 65, 67, 67, 69, 71, 73, 74, 76, 76, 82, 82, 83, 87, 89, 89, 94, 102, 102, 103, 112, 113, 114, 118, 121, 122, 123, 124, 125, 129, 133, 134, 138, 148, 149, 153, 153, 158, 161, 164, 167, 169, 170, 179, 179, 180, 180, 181, 215, 217, 219, 219, 231, 232, 233, 236], "ζ = 1/4*": [12, 13, 22, 30, 36, 38, 43, 45, 49, 49, 50, 51, 52, 55, 57, 61, 62, 64, 66, 66, 67, 68, 72, 73, 74, 75, 83, 83, 84, 89, 90, 93, 94, 99, 102, 104, 113, 113, 114, 117, 121, 122, 123, 123, 126, 131, 131, 135, 138, 147, 148, 148, 154, 159, 162, 165, 167, 168, 172, 179, 179, 180, 180, 180, 216, 217, 219, 219, 231, 232, 233, 236], "ζ = 1/2": [22, 22, 26, 26, 40, 40, 43, 43, 49, 49, 49, 49, 52, 52, 56, 56, 64, 64, 66, 66, 69, 69, 70, 70, 74, 74, 84, 84, 88, 88, 91, 91, 98, 98, 103, 103, 113, 113, 115, 115, 122, 122, 123, 123, 128, 128, 134, 134, 141, 141, 148, 148, 156, 156, 165, 165, 167, 167, 176, 176, 180, 180, 180, 180, 216, 216, 219, 219, 231, 231, 234, 234]}}, "density_of_states": {"bin_width_cm-1": 20, "percent_of_modes": [0, 3, 13, 18, 14, 3, 15, 10, 6, 5, 5, 6]}, "mean_frequency_cm-1": 117, "mean_frequency_by_element_cm-1": {"Rb": 80, "Cu": 91, "Cl": 150}, "debye_temperature_of_the_mean_frequency_K": 225, "widest_gap_cm-1": 9, "branch_groups": [{"branches": 36, "range_cm-1": [0, 105], "kinetic_energy_percent": {"Rb": 58, "Cu": 27, "Cl": 15}}, {"branches": 28, "range_cm-1": [112, 200], "kinetic_energy_percent": {"Cl": 84, "Rb": 11}}, {"branches": 8, "range_cm-1": [209, 236], "kinetic_energy_percent": {"Cl": 87, "Cu": 12}}], "zero_point_energy_meV_per_atom": 21.8, "vibrational_free_energy_meV_per_atom": {"50 K": 20, "100 K": 14, "200 K": -14, "298 K": -53, "600 K": -216, "1000 K": -493}, "vibrational_entropy_J_per_K_mol_atoms": {"50 K": 7.3, "100 K": 18.3, "200 K": 33.3, "298 K": 42.8, "600 K": 59.9, "1000 K": 72.6}, "isochoric_heat_capacity_J_per_K_mol_atoms": {"50 K": 11.9, "100 K": 19.4, "200 K": 23.3, "298 K": 24.2, "600 K": 24.7, "1000 K": 24.9}, "isochoric_specific_heat_at_298_K_J_per_g_K": 0.425, "mean_on_site_force_constant_N_per_m": {"Rb": 37, "Cu": 41, "Cl": 53}, "rms_displacement_along_one_axis_at_298_K_Å": {"Rb": 0.147, "Cu": 0.167, "Cl": 0.143}, "rms_displacement_along_one_axis_at_0_K_Å": {"Rb": 0.053, "Cu": 0.061, "Cl": 0.062}, "rms_displacement_by_axis_at_298_K_Å": {"Rb": {"a": 0.144, "b": 0.151, "c": 0.146}, "Cu": {"a": 0.158, "b": 0.18, "c": 0.164}, "Cl": {"a": 0.138, "b": 0.15, "c": 0.141}}}, "structure": {"cell": {"a": 12.412, "b": 4.136, "c": 12.903}, "sites": [["Rb", "4c", 0.0141, 0.25, 0.1727], ["Rb", "4c", 0.1718, 0.25, 0.5273], ["Cu", "4c", 0.2559, 0.25, 0.8088], ["Cl", "4c", 0.1401, 0.25, 0.9501], ["Cl", "4c", 0.274, 0.25, 0.2223], ["Cl", "4c", 0.4353, 0.25, 0.8607]], "relaxed_in": "r²SCAN+rVV10", "starting_structure": "a calculated one from the Materials Project"}, "ground_state": {"method": "r²SCAN+rVV10", "program": "dft", "energy_above_hull_meV_per_atom": 5, "magnetic_order": "none"}, "notes_on_the_results": {"notes": ["The zone's boundary is listed only where a wave doubles the cell. The softest mode there has 46% of its kinetic energy on Rb, 29% on Cl and 25% on Cu, and moves the atoms mostly along b. Cu moves furthest."]}, "run_times": {"this_property": ["r²SCAN+rVV10 single point, 99 runs: from 15 s (24 atoms, 48 k-points) to 88 s (48 atoms, 24 k-points) on 16 vCPUs, summing to 65 min.", "r²SCAN DFPT permittivity and Born charges with their ground state (24 atoms, 32 k-points, further k-points of its own for the field's response): 44 s on 16 vCPUs (AMD EPYC).", "phonopy, phonon spectrum and thermal properties from given force constants (24 atoms): 3 s on 4 vCPUs (AMD EPYC).", "phonopy, phonon density of states from given force constants (24 atoms): 2 s on 4 vCPUs (AMD EPYC).", "phonopy, phonon dispersion from given force constants (24 atoms): 2 s on 4 vCPUs (AMD EPYC).", "Together these used 17 vCPU-hours."]}}